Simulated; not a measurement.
{"formula": "SrGa2B2O7", "space_group": "Cmcm", "property": "quasiparticle band gap", "method": {"name": "G₀W₀ from r²SCAN, without phonons or spin–orbit coupling, but for the values that name the coupling", "program": "dft", "known_error": "In our tests on 11 crystals to which it gave over 7 eV, G₀W₀ from r²SCAN missed the measured band gap by 0.45 eV on average and by up to 0.9, and was too wide in all five oxides and too narrow in three of four fluorides."}, "notes": ["For the gap with spin–orbit coupling, each band edge is moved as the coupling moves it in r²SCAN.", "Excitons absorb light below this gap: by some tens of meV in a covalent semiconductor, by up to several tenths of an eV in an oxide, and by 1 to 4 eV where molecular ions or separate groups, such as NO₂⁻ or VO₄³⁻, hold them.", "The DFT code gives the quasiparticle levels, and our own scripts extrapolate them in plane waves and k-points and interpolate them onto a denser mesh of k-points.", "Coordinates of k are in the reciprocal axes of the conventional cell."], "values": {"band_gap_eV": 7.16, "gap_type": "indirect", "valence_top_at": "near k = (0, 0.67, 0)", "conduction_bottom_at": "Γ", "least_direct_gap_eV": 7.25, "least_direct_gap_at": "Γ", "numerical_error_eV": 0.08, "quasiparticle_weight_at_valence_top": 0.79, "quasiparticle_weight_at_conduction_bottom": 0.86, "gap_between_the_same_states_in_r²SCAN_eV": 4.85, "gap_between_the_same_states_with_bare_exchange_eV": 14.6, "band_gap_with_spin_orbit_eV": 7.16, "least_direct_gap_with_spin_orbit_eV": 7.25}, "structure": {"cell": {"a": 11.71, "b": 8.372, "c": 5.702}, "sites": [["Sr", "4c", 0, 0.1835, 0.25], ["Ga", "8g", 0.2091, 0.9157, 0.25], ["B", "8g", 0.1093, 0.5961, 0.25], ["O", "4c", 0, 0.6624, 0.25], ["O", "8e", 0.1298, 0, 0], ["O", "8g", 0.1303, 0.4353, 0.25], ["O", "8g", 0.1996, 0.6965, 0.25]], "relaxed_in": "r²SCAN", "starting_structure": "a measured one from the Crystallography Open Database"}, "ground_state": {"method": "r²SCAN", "program": "dft", "energy_above_hull_meV_per_atom": 5, "band_gap_eV": 4.85, "magnetic_order": "none"}, "notes_on_the_results": {"notes": ["On 27 k-points, with the screening and the empty bands cut off at 100 eV, G₀W₀'s gap is an unconverged 6.71 eV. Extrapolating the mesh, from 12 and 27 points, changes that by 0.00 eV. Extrapolating the basis, by runs with harder PAW files and cutoffs of up to 260 eV on a coarser mesh, and by a remainder that is fitted to higher cutoffs in small cells, changes it by +0.45 eV. The numerical error is about ±0.08 eV, mostly from the basis.", "Spin–orbit coupling changes r²SCAN's gap by under 0.02 eV."]}, "run_times": {"this_property": ["G₀W₀@r²SCAN quasiparticle energies with their ground state, 4 runs (24 atoms): from 22 s (2 k-points, 719 bands, 100 eV screening cutoff) to 78 s (2 k-points, 1,445 bands, 165 eV screening cutoff) on 4 vCPUs (Intel Xeon), summing to 3.5 min.", "G₀W₀@r²SCAN quasiparticle energies with their ground state, 2 runs (24 atoms): 13 s (3×3×3 k-mesh, 719 bands, 100 eV screening cutoff) and 51 s (2 k-points, 2,761 bands, 260 eV screening cutoff) on 16 vCPUs (AMD EPYC).", "r²SCAN single point with band energies (24 atoms, 36 k-points, bands at 9 k-points): 7 s on 4 vCPUs (AMD EPYC 9R45).", "r²SCAN+SOC single point with band energies (24 atoms, 36 k-points, with a search for the band edges over many further k-points): 41 s on 16 vCPUs (Intel Xeon).", "r²SCAN single point with band energies (24 atoms, 36 k-points, bands at 1 k-point): 15 s on 4 vCPUs (Intel Xeon).", "Together these used 44 vCPU-minutes."]}}